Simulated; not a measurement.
{"step": "HCN* → CN* + H*", "face": "NbSi₂(10-12)", "about": "Part of a network of reactions for the thermal atomic layer deposition of NbSi2 on itself. The slab was cut from the crystal at rev-vdW-DF2's lattice (a = 4.810, c = 6.607 Å), and is 7.6 Å thick, with its lowest 52% of atoms held and Si outermost. In rev-vdW-DF2 it had the lowest surface energy, by only 1 to 3%, of 24 endings of 6 low-index faces that aren't polar, each in its smallest cell, at chemical potentials midway between those of the film's equilibria with its two neighbouring solids. In rev-vdW-DF2's tests of this slab with Cl, CO and an adatom, a finer k-mesh than the energies' moved an energy of adsorption by up to 0.006 eV (0.5%), a wider cell (where the site was the same) by 0.01 eV (1.0%), and more held layers by 0.03 eV (2.5%), where the percentages are of those energies' mean size.", "method": "Plane-wave PAW DFT in our DFT code. rev-vdW-DF2 made the structures and vibrations, from starts that learned potentials proposed, and r²SCAN+rVV10, optB88-vdW and RPBE are single points on those structures. optB88-vdW is close kin to rev-vdW-DF2, so their agreement shows little, and RPBE has no dispersion, so it binds large fragments too weakly. A star marks what is adsorbed. Each fragment is alone in its cell on a clean face, where a film that grows is crowded and rough. Energies are electronic, with no zero-point energy unless they say so. The slab is Nb27Si60, with its lowest 45 atoms held, in a cell of 1.53 nm² by 22.5 Å, with a dipole correction. Its k-mesh is 2×2 shifted for structures and 3×3 shifted for energies, which are extrapolated from a Gaussian smearing of 0.2 eV. Each energy had a search for lower electronic states. rev-vdW-DF2's also tested for a magnet, and the other methods have spin only where it found one. Wavenumbers are with the slab held still, so by the reduced mass the stretch of a bond to one of its atoms is too low, by up to about half where that atom is much the lighter. Reactants and products are each at their lowest found, and apart, from runs that aren't among those timed here. Free molecules and solids were relaxed in rev-vdW-DF2 too, in cells and meshes of their own, and each method has one cutoff for them and the slab. Atoms count as bonded within 1.22 times the sum of their covalent radii plus 0.1 Å, and hollows of different stacking aren't told apart.", "search": "The learned potential PET-MAD began 18 scans and 40 guesses with the bonds half made, and refined the lowest, which it also tried at 24 other places. Another learned potential climbed from 32 copies of the lowest tops. A second search began from a low pose of HCN* that DFT had relaxed, and DFT also tried pulling that apart. DFT tried 3 of the lowest paths, and a lower one may exist. Moves between sites and conformers are taken to be faster than the step. One calculator jumped between all these structures, which is the likely cause of any warning on its trajectory's energy.", "known_errors": ["Against 15 barriers of small molecules on Ru, Rh, Ir and NiAl, derived from measurements (three are those of functionals that match molecular beams, one of them RPBE), the mean absolute error was 0.41 eV (46% of the mean size) in rev-vdW-DF2, 0.50 (55%) in r²SCAN+rVV10, 0.35 (39%) in optB88-vdW and 0.16 (18%) in RPBE. On average rev-vdW-DF2 put the 7 from the gas 0.56 eV (77%) too low, the 5 splittings on the surface 0.29 eV (31%) too low and the 3 recombinations 0.28 eV (22%) too high. In rev-vdW-DF2, 29 differences between them of over 0.2 eV (0.87 on average) were 58% off, and 86% had the right sign. So rev-vdW-DF2 missed our pass mark (0.2 eV and 25%, with differences under 50% off and 85% right in sign). RPBE met it. Trends between faces are barely tested. No measured case had a halogen, a precursor or a large ligand, or was on Mo or a silicide.", "A random 162 steps were searched again on PET-MAD alone, about three times as hard and from another seed. In rev-vdW-DF2 its top was over 0.1 eV lower (about 14% of a typical barrier) in 24, and that much higher in 11. Only 10 of the lower ones were converged saddles that lead to the products, and those were at most 0.5 eV lower.", "As a test of the program alone, VASP made r²SCAN+rVV10 single points on the same structures for 1099 steps of smaller fragments without spin. Its barriers differed from our DFT code's by a mean 0.004 eV (0.6% of their mean size), and by at most 0.03."], "outcome": "The top is a saddle that was converged on DFT's forces, with a negative curvature along its mode. DFT relaxations from its two sides gave the structures before and after it. Those could stop at 0.05 eV/Å, so either may be a shelf and no true minimum.", "top_above_the_reactants_eV": {"rev-vdW-DF2": 1.16, "r²SCAN+rVV10": 1.19, "optB88-vdW": 1.18, "RPBE": 1.19, "range": "0.03 eV, 3% of their mean size (0.03 eV without RPBE)"}, "top_above_the_free_molecule_eV": {"rev-vdW-DF2": -1.02, "r²SCAN+rVV10": -1.12, "optB88-vdW": -0.94, "RPBE": -0.17, "range": "0.95 eV, 117% of their mean size (0.18 eV without RPBE)", "signs": "agree"}, "reaction_energy_eV": {"rev-vdW-DF2": 0.34, "r²SCAN+rVV10": 0.4, "optB88-vdW": 0.4, "RPBE": 0.33, "range": "0.07 eV, 19% of their mean size (0.06 eV without RPBE)", "signs": "agree"}, "rates": {"about": "By transition-state theory, at kT/h over the highest in free energy of the top and the two sides, with no tunnelling, diffusion or count of equivalent paths. Where two fragments meet, a constant is per site, and is to be multiplied by both coverages. The adsorbate's atoms vibrate harmonically on a rigid slab, with imaginary modes and those under 50 cm⁻¹ raised to that, which understates the entropy of what is loosely bound.", "°C": [200, 300, 400], "forward": {"rev-vdW-DF2_zero_point_change_to_the_top_eV": -0.18, "rev-vdW-DF2_prefactor_over_the_top_at_300_°C_per_s": "2.8e+13", "log10_rate_constant_per_s": {"rev-vdW-DF2": [2.8, 4.8, 6.2], "r²SCAN+rVV10": [2.6, 4.6, 6.0], "optB88-vdW": [2.6, 4.6, 6.0], "RPBE": [2.6, 4.6, 6.0], "range": [0.2, 0.2, 0.2], "range_without_RPBE": [0.2, 0.2, 0.2]}}, "backward": {"rev-vdW-DF2_zero_point_change_to_the_top_eV": -0.05, "rev-vdW-DF2_prefactor_over_the_top_at_300_°C_per_s": "1.5e+13", "log10_rate_constant_per_s": {"rev-vdW-DF2": [4.9, 6.4, 7.5], "r²SCAN+rVV10": [5.3, 6.7, 7.7], "optB88-vdW": [5.3, 6.7, 7.7], "RPBE": [4.5, 6.1, 7.2], "range": [0.8, 0.6, 0.5], "range_without_RPBE": [0.4, 0.3, 0.2]}}, "from_the_gas": {"about": "Of an ideal gas that is trapped at every collision, and then either leaves or takes this step, on 15 sites a nm².", "collisions_per_site_and_s_at_10_Pa": [16000.0, 14000.0, 13000.0], "log10_chance_per_collision": {"rev-vdW-DF2": [0.0, 0.0, 0.0], "r²SCAN+rVV10": [0.0, 0.0, 0.0], "optB88-vdW": [0.0, 0.0, 0.0], "RPBE": [-1.1, -1.5, -1.7], "range": [1.1, 1.5, 1.7], "range_without_RPBE": [0.0, 0.0, 0.0]}}}, "in_rev-vdW-DF2": {"apart": {"HCN*": "C to 1 Nb and 1 Si; N to 1 Nb and 2 Si", "CN*": "C to 2 Nb; N to 1 Nb and 1 Si", "H*": "H to 1 Nb and 1 Si"}, "along_the_path": {"before": {"eV_against_the_top_on_the_structures_mesh": -0.09, "parting_C1–H2_Å": 1.22, "bonded": "C to 2 Nb; H to 1 Nb; N to 1 Nb and 1 Si"}, "top": {"eV_against_the_top_on_the_structures_mesh": 0.0, "parting_C1–H2_Å": 1.53, "bonded": "C to 2 Nb; H to 1 Nb; N to 1 Nb and 1 Si"}, "after": {"eV_against_the_top_on_the_structures_mesh": -0.36, "parting_C1–H2_Å": 2.37, "bonded": "C to 2 Nb; H to 2 Nb; N to 1 Nb and 1 Si"}}, "at_the_top": {"bonds_to_the_slab_Å": {"C1–Nb(s)": [2.05, 2.44], "H2–Nb(s)": [1.84], "N3–Si(s)": [1.84], "N3–Nb(s)": [2.42]}, "own_bonds_Å": {"C1–N3": 1.26}, "bader_charge_e": -1.51, "bader_charges_e": {"C1": 0.24, "H2": -0.19, "N3": -1.56}, "work_function_eV": {"clean": 4.98, "with_it": 4.95}, "d_band_centre_of_the_bonded_atoms_when_clean_eV": 0.6, "largest_move_of_a_slab_atom_Å": 1.4, "wavenumbers_cm-1": "513i 230 291 359 405 505 542 1531 1620", "structure_Å": "C1 0.00 0.00 0.12; H2 0.54 -1.35 -0.35; N3 -1.15 -0.09 0.63; Nb(s) -1.53 1.01 -1.49; Nb(s) 1.57 -0.08 -1.20; Si(s) -2.19 -1.45 -0.04"}}, "notes": ["No barrier was sought between the gas and its adsorbed state."], "notes_on_the_results": {"doubts": ["The top moves an atom of the slab by 1.4 Å, so it doesn't simply lie on the face as that was cut."]}, "run_times": ["a search for a fragment's poses with the learned potential PET-MAD (90 atoms): 208 s on 16 vCPUs (Intel Xeon).", "a search for a step's saddles with the learned potential PET-MAD, 2 runs (90 atoms): 625 to 1,275 s each on 16 vCPUs (AMD EPYC, Intel Xeon).", "rev-vdW-DF2 search for a saddle and its ends in our DFT code, with the learned potential PET-MAD choosing the steps, 3 runs (90 atoms): 443 to 3,089 s each on 16 vCPUs (AMD EPYC, Intel Xeon).", "rev-vdW-DF2 relaxation of a slab in our DFT code (87 atoms): 33 s on 16 vCPUs (AMD EPYC).", "rev-vdW-DF2 single point on a slab in our DFT code, with a search for lower electronic states, 3 runs (87 to 90 atoms): 16 to 185 s each on 16 vCPUs (AMD EPYC).", "r²SCAN+rVV10 single point on a slab in our DFT code, with a search for lower electronic states, 2 runs (87 to 90 atoms): 126 to 129 s each on 16 vCPUs (AMD EPYC).", "optB88-vdW single point on a slab in our DFT code, with a search for lower electronic states, 2 runs (87 to 90 atoms): 36 to 87 s each on 16 vCPUs (AMD EPYC, Intel Xeon).", "RPBE single point on a slab in our DFT code, with a search for lower electronic states, 2 runs (87 to 90 atoms): 31 to 34 s each on 16 vCPUs (AMD EPYC).", "searches for saddles and their ends with a learned potential, and not DFT (90 atoms): 13 s on one shared H100.", "rev-vdW-DF2 force constants of an adsorbate by finite differences in our DFT code (90 atoms): 470 s on 16 vCPUs (AMD EPYC)."]}